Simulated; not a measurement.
{"material": "amorphous Ta₈₉Nb₁₁ oxide", "family": "optical oxide films and glasses", "design": {"base": "Ta", "second": "Nb", "second_percent": 11, "third": null, "third_percent": 0, "fourth": null, "fourth_percent": 0}, "nominal_atomic_percent": {"Nb": 3.14, "O": 71.43, "Ta": 25.43}, "method": "One cell of this glass, which learned potentials quenched from the melt and DFT then relaxed. One cell's values scatter about the glass's. Springs kept the hot anions from pairing. So fast a quench leaves more disorder than a real glass has, and the composition may really crystallise or unmix. VASP then calculated the cells in r²SCAN+rVV10 at one k-point, without spin. A cell counts as relaxed if no force is over 0.15 eV/Å. A learned potential proposes how the ions follow a strain or a field, and directions in which it slides are pinned. That can leave one cell's modulus a fifth too high. The moduli are Voigt's averages, an upper bound. Neighbours are counted within 1.32 times the cation's usual distance to its three nearest anions, and their means are over the cations. The mean bond length averages each kind of bond's median. The formation energy is from the elements' crystals and molecules, whose runs had their own cutoff and k-meshes, with no correction. The electrons' responses are plain r²SCAN's. The spectrum is of independent electrons on a finer mesh, with the empty bands raised by HSE06's shift. Tauc's line is fitted where α is 30,000 to 200,000 per cm, and no gap is given where it ends well below the cells' lowest transitions. The index is at 633 nm, from ε∞ in a finite field, with that spectrum's dispersion.", "check_against_measurements": {"summary": "Against measurements on dense films and bulk glasses of oxides and oxynitrides, this method's mean error, and its root-mean-square error in a change, were: density 1% low and 5% (45 cases); Young's modulus 18% low and 21% (29 cases); index 1% high and 3% (34 cases); dielectric constant κ 3% low and 37% (76 cases); Tauc gap 13% low and 23% (31 cases, and 1 with no value). Over amorphous materials of all sorts, they were 1% high and 2% for 50 bond lengths, and 1% high and 13% for 53 coordination numbers. No formation energy or thermal conductivity was compared.", "properties": {"density": {"bar": "met", "least_change_taken_as_resolved": "12%"}, "Young's modulus": {"bar": "missed, with an error in a change of 21% (23% among films), against a bar of 11% and 64% for predicting no change", "least_change_taken_as_resolved": "26%"}, "refractive index": {"bar": "missed, with an error in a change of 4.1% among films, against a bar of 3.5% and 19% for predicting no change", "least_change_taken_as_resolved": "7%"}, "dielectric constant κ": {"bar": "missed, with an error in a change of 37% (45% among films), against a bar of 15% and 90% for predicting no change", "least_change_taken_as_resolved": "57%"}, "Tauc gap": {"bar": "missed, with an error in a change of 23%, against a bar of 9% and 39% for predicting no change", "least_change_taken_as_resolved": "26%"}, "mean bond length": {"bar": "missed, with an error in a change of 2.7% among films, against a bar of 2% and 22% for predicting no change", "least_change_taken_as_resolved": "4%"}, "mean coordination number": {"bar": "missed, with an error in a change of 13% (15% among films), against a bar of 10% and 69% for predicting no change", "least_change_taken_as_resolved": "17%"}}}, "atoms_in_the_cell": {"Nb": 3, "O": 70, "Ta": 25}, "density_g_per_cm3": 6.924, "youngs_modulus_gpa": 90.845, "mean_coordination": 5.643, "mean_bond_length_angstrom": 1.959, "formation_energy_ev_per_atom": -2.989, "static_dielectric_constant": 17.899, "refractive_index": 2.083, "tauc_gap_ev": 4.518, "bulk_modulus_gpa": 70.895, "shear_modulus_gpa": 35.309, "electronic_dielectric_constant": 4.152, "hse06_gap_between_levels_at_gamma_ev": 4.369, "failures": [], "structure_from_the_learned_potential": {"cubic_cell_side_angstrom": 11.318, "positions_angstrom": {"Nb": [[6.883, 4.831, 1.025], [11.288, 10.656, 8.044], [10.786, 7.732, 5.43]], "O": [[8.904, 7.763, 8.453], [10.8, 9.435, 6.895], [9.919, 6.601, 6.585], [6.885, 10.727, 8.199], [6.273, 4.031, 5.825], [7.492, 5.506, 7.985], [1.162, 7.825, 10.611], [8.785, 10.408, 2.977], [5.298, 3.788, 1.309], [1.324, 7.714, 5.799], [11.002, 9.401, 4.233], [2.025, 3.399, 6.392], [5.462, 2.482, 3.799], [6.598, 9.816, 1.331], [1.383, 10.39, 2.396], [3.982, 7.683, 10.885], [9.764, 2.473, 10.317], [3.41, 9.343, 4.543], [2.576, 5.811, 9.216], [7.369, 8.147, 3.463], [10.831, 5.302, 10.662], [4.059, 9.452, 1.566], [2.372, 10.396, 11.053], [7.801, 1.602, 3.08], [3.178, 1.415, 0.76], [3.645, 3.622, 10.57], [7.798, 3.28, 0.75], [4.049, 8.278, 6.891], [0.987, 0.723, 7.277], [6.749, 8.161, 10.688], [4.337, 9.551, 9.173], [6.664, 8.733, 6.03], [7.893, 2.067, 5.827], [10.377, 6.638, 3.935], [3.079, 5.784, 6.344], [1.58, 9.585, 8.538], [7.042, 2.427, 8.223], [8.434, 0.447, 0.262], [3.734, 0.554, 3.041], [6.778, 4.779, 3.092], [10.702, 8.564, 1.452], [0.608, 4.413, 3.634], [8.878, 5.507, 1.626], [5.011, 10.765, 6.456], [10.714, 0.355, 1.485], [9.596, 0.591, 8.014], [8.937, 8.533, 5.509], [3.198, 0.987, 8.904], [8.153, 11.005, 5.846], [2.572, 6.556, 3.654], [5.762, 5.628, 10.884], [5.898, 6.871, 1.825], [3.171, 0.938, 5.536], [6.09, 10.688, 3.942], [2.885, 5.616, 0.885], [10.512, 3.561, 1.562], [10.675, 10.598, 9.959], [9.314, 7.476, 10.84], [3.003, 3.592, 2.692], [1.876, 3.199, 8.791], [4.263, 3.017, 7.462], [4.824, 5.117, 8.488], [5.761, 1.126, 1.347], [9.027, 3.937, 4.085], [7.563, 6.165, 5.324], [0.809, 1.5, 10.723], [8.12, 5.202, 10.572], [4.884, 6.883, 4.589], [0.371, 6.052, 1.71], [6.493, 7.723, 8.205]], "Ta": [[6.237, 4.046, 7.635], [5.522, 8.355, 0.765], [7.346, 2.967, 4.325], [4.443, 2.417, 2.245], [10.189, 4.934, 3.023], [5.519, 9.35, 7.703], [3.179, 7.472, 5.442], [7.803, 6.924, 9.704], [3.034, 4.581, 7.754], [7.696, 9.761, 4.539], [1.982, 5.229, 2.586], [6.494, 6.552, 3.836], [2.634, 8.98, 9.935], [11.022, 7.046, 0.155], [4.304, 10.914, 4.732], [2.595, 1.8, 7.084], [9.573, 4.027, 0.021], [2.912, 10.907, 1.557], [7.985, 7.33, 6.779], [10.74, 10.009, 2.539], [7.328, 0.248, 1.731], [2.525, 2.081, 10.216], [10.339, 0.764, 11.025], [3.859, 5.521, 10.613], [7.895, 0.804, 7.392]]}}, "structure_relaxed_by_dft": {"cubic_cell_side_angstrom": 11.241, "positions_angstrom": {"Nb": [[6.892, 4.769, 1.011], [0.073, 10.483, 8.018], [10.684, 7.66, 5.422]], "O": [[8.814, 7.658, 8.458], [10.717, 9.29, 6.896], [9.863, 6.522, 6.588], [6.863, 10.683, 8.156], [6.217, 4.015, 5.768], [7.386, 5.438, 7.956], [1.13, 7.777, 10.516], [8.675, 10.437, 2.886], [5.246, 3.828, 1.23], [1.324, 7.693, 5.706], [10.759, 9.361, 4.204], [1.939, 3.461, 6.337], [5.4, 2.467, 3.734], [6.464, 9.811, 1.419], [1.313, 10.456, 2.481], [3.957, 7.587, 10.803], [9.722, 2.463, 10.213], [3.411, 9.346, 4.535], [2.557, 5.802, 9.173], [7.398, 8.137, 3.478], [10.799, 5.258, 10.59], [3.94, 9.321, 1.559], [2.301, 10.299, 10.973], [7.738, 1.622, 2.986], [3.083, 1.394, 0.729], [3.595, 3.551, 10.477], [7.77, 3.197, 0.765], [3.997, 8.276, 6.899], [0.935, 0.708, 7.145], [6.708, 8.231, 10.627], [4.377, 9.546, 9.248], [6.643, 8.767, 6.073], [7.728, 1.957, 5.786], [10.251, 6.584, 3.917], [3.128, 5.8, 6.313], [1.702, 9.482, 8.381], [7.015, 2.396, 8.196], [8.254, 0.369, 0.01], [3.796, 0.524, 2.951], [6.756, 4.727, 3.079], [10.645, 8.521, 1.461], [0.655, 4.412, 3.678], [8.84, 5.432, 1.639], [4.852, 10.763, 6.522], [10.536, 0.295, 1.226], [9.571, 0.602, 8.3], [8.851, 8.428, 5.536], [3.182, 0.962, 8.738], [8.384, 10.908, 5.909], [2.633, 6.571, 3.606], [5.829, 5.71, 10.765], [5.899, 6.842, 1.829], [3.122, 1.062, 5.386], [6.132, 10.689, 4.104], [2.893, 5.558, 0.864], [10.509, 3.506, 1.594], [10.663, 10.221, 9.847], [9.18, 7.388, 10.862], [2.97, 3.552, 2.647], [1.822, 3.166, 8.707], [4.211, 3.026, 7.367], [4.775, 5.049, 8.511], [5.721, 1.192, 1.224], [8.988, 3.861, 4.127], [7.534, 6.11, 5.311], [0.748, 1.29, 10.379], [8.101, 5.104, 10.503], [4.921, 6.932, 4.594], [0.372, 6.017, 1.721], [6.386, 7.643, 8.195]], "Ta": [[6.157, 3.968, 7.584], [5.466, 8.317, 0.771], [7.278, 2.939, 4.295], [4.401, 2.403, 2.162], [10.151, 4.863, 3.056], [5.455, 9.314, 7.69], [3.18, 7.486, 5.378], [7.675, 6.851, 9.709], [2.976, 4.578, 7.693], [7.76, 9.752, 4.55], [1.998, 5.226, 2.566], [6.505, 6.534, 3.806], [2.652, 8.874, 9.873], [10.929, 7.001, 0.168], [4.305, 10.926, 4.74], [2.502, 1.815, 6.981], [9.572, 3.963, 0.04], [2.839, 10.822, 1.548], [7.883, 7.26, 6.795], [10.63, 10.001, 2.494], [7.293, 0.302, 1.606], [2.464, 1.992, 10.086], [10.144, 0.613, 10.67], [3.896, 5.438, 10.514], [7.933, 0.785, 7.42]]}}, "run_times": ["melt and quench on the learned potential PET-MAD-S 1.6 (with VASP's single points, to correct its pressure), 6 runs (98 atoms): 4,353 to 10,570 s each on 4 vCPUs (AMD EPYC, Intel Xeon).", "r²SCAN+rVV10 relaxation in VASP, 6 runs (98 atoms): 532 to 1,570 s each on 16 vCPUs (AMD EPYC, Intel Xeon).", "r²SCAN response to a field in VASP, 4 runs (98 atoms): 1,392 to 4,024 s each on 16 vCPUs (AMD EPYC, Intel Xeon).", "r²SCAN+rVV10 force constants in VASP, 4 runs (98 atoms): 490 to 1,054 s each on 16 vCPUs (AMD EPYC, Intel Xeon).", "r²SCAN+rVV10 elastic constants in VASP, 6 runs (98 atoms): 915 to 1,708 s each on 16 vCPUs (AMD EPYC, Intel Xeon).", "HSE06 levels in VASP, 4 runs (98 atoms): 247 to 406 s each on 16 vCPUs (AMD EPYC, Intel Xeon).", "r²SCAN optical spectrum in VASP, 4 runs (98 atoms): 523 to 1,354 s each on 16 vCPUs (AMD EPYC, Intel Xeon)."]}